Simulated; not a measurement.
{"formula": "AlSb", "space_group": "F-43m", "property": "an insulator's gap by self-consistent GW, with excitons in the screening", "method": {"name": "QSGW with the vertex, starting from the crystal as relaxed in r²SCAN+rVV10", "program": "VASP 6.6.1; our DFT code", "as_run": ["QSGW with the vertex, by VASP on top of our DFT code's G₀W₀, on the structure that r²SCAN+rVV10 relaxed in our DFT code, without spin–orbit coupling or phonons. Starting from HSE06, the levels and orbitals are iterated in both G and the screening, first plainly and then with the attraction between electrons and holes in the screening."], "by_quantity": ["band gap, least direct gap: QSGW with the vertex"], "in_general": "Quasiparticle self-consistent GW, with a vertex that adds the attraction between electrons and holes to its screening, and so removes most of plain QSGW's excess. A like method missed measured gaps by 0.3 eV on average over 101 crystals (Großmann and colleagues, 2025). Spin–orbit coupling and phonons, which both narrow gaps, are left out. Our DFT code calculates the first step and VASP the further cycles. Our own scripts extrapolate the first step in plane waves and k-points, add the cycles' change, corrected for their coarse mesh, and interpolate onto denser bands."}, "notes": ["QSGW with the vertex, by VASP on top of our DFT code's G₀W₀, on the structure that r²SCAN+rVV10 relaxed in our DFT code, without spin–orbit coupling or phonons. Starting from HSE06, the levels and orbitals are iterated in both G and the screening, first plainly and then with the attraction between electrons and holes in the screening.", "The attraction between electrons and holes makes the electrons screen more strongly, and that is what narrows the gap.", "Spin–orbit coupling on Sb can narrow the gap by tenths of an eV or more where its p or d states form a band edge, above all a degenerate one."], "structure": {"cell": {"a": 6.159}, "sites": [["Al", "4a", 0, 0, 0], ["Sb", "4c", 0.25, 0.25, 0.25]], "relaxed_in": "r²SCAN+rVV10", "starting_structure": "a measured one from the Crystallography Open Database"}, "values": {"band_gap_by_QSGW_with_the_vertex_in_eV": 2.02, "least_direct_gap_by_QSGW_with_the_vertex_in_eV": 2.53}, "notes_on_the_results": {"notes": ["Band gap by QSGW with the vertex: 2.02 eV, indirect, from Γ to X. The least direct gap is 2.53 eV, at Γ.", "Between the two edge states HSE06 gives a gap of 1.78 eV, one step of GW from it gives 2.09, QSGW gives 2.22 and QSGW with the vertex gives 2.02."], "on_the_method": {"caveats": ["The vertex's step is from 16 k-points, with 4 filled bands and 73 empty ones. The numerical error is about ±0.10 eV, its largest part from the first step's extrapolations."], "uncertainty_of_the_calculation": {"band gap": "0.1 eV"}}}, "run_times": {"this_calculation": ["Our DFT code, G₀W₀@HSE06 quasiparticle energies with their ground state, 2 runs (2 atoms, 142 bands, 100 eV screening cutoff): 47 s (128 k-points) and 2.9 min (7×7×7 k-mesh) on 4 vCPUs (Intel Xeon).", "Our DFT code, G₀W₀@r²SCAN quasiparticle energies with their ground state, 4 runs (2 atoms, 2×2×2 k-mesh): from 2 s (142 bands, 100 eV screening cutoff) to 3.9 min (1,965 bands, 600 eV screening cutoff) on 4 vCPUs (Intel Xeon), summing to 5.7 min.", "Our DFT code, r²SCAN+rVV10 single point with band energies, 2 runs (2 atoms, 6×6×6 k-mesh): 2 s (bands at 19 k-points) and 2 s (bands at 3 k-points) on 4 vCPUs (Intel Xeon)."]}}